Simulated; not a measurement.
{"stack_from_the_bottom_up": "Rh(111) | about 10 Å of melt-quenched W2C | Rh(111)", "subject": "The electrical resistance and the adhesion of a thin melt-quenched film between two conductors, as at the floor of a via in a chip's wiring.", "series": ["Conductors on both sides of about 10 Å of melt-quenched W2C (what changes is the conductor)", "Liners between two crystals of Rh(111) (what changes is the liner, which is one sheet, a film of about 1 nm, or a few such films)"], "method": {"structure": "Plane-wave PAW r²SCAN in our DFT code, at 0 K, with a smooth cutoff centred on 450 eV and no spin–orbit coupling. The slab has 180 atoms and 75 Å², with vacuum beyond it and a dipole correction. Its crystals share one plane lattice, at which each bulk was relaxed along the normal. Each lead's outer planes keep that bulk's spacing, and the upper ones move as one block. The rest was relaxed with 12 k-points in the plane and 0.2 eV of Gaussian smearing, without spin.", "search": "The film's atoms were placed at random and heated to 5250 K between frozen leads, at a chosen density, on the learned potential PET-MAD-XS. It was cooled at once or within up to 7 ps (with every mass set to 40 u), and then briefly warmed to 700 K with the leads and its thickness free. Of 45 such quenches, PET-MAD picked the lowest that kept both leads whole and were nowhere much ordered, or else the least ordered. r²SCAN relaxed 3, which can order one further, and its lowest is given. So they're small samples of a very fast quench, chosen against order, and neither the film's lowest form nor a deposited film.", "resistance": "Landauer transmission at zero bias between two semi-infinite perfect crystals, from plane-wave PAW DFT in our DFT code, in r²SCAN, PBEsol and LAK (the meta-GGA of Lebeda, Aschebrock and Kümmel), all on one structure. The junction's potential comes from a slab of 300 atoms, with about 15 Å or more of each crystal, k-points that span 38 Å or more, a Gaussian smearing of 0.1 eV and no search for lower electronic states. Each crystal's potential comes from a bulk run of its own. The plane waves fade out smoothly around 450 eV in r²SCAN, 390 eV in PBEsol and 570 eV in LAK. The conductance per area, G, is averaged over the electrons' energies at 300 K, with the atoms at rest, and is summed over 74 inequivalent k-points in r²SCAN, on a fixed mesh of 12×12. With G₁ and G₂ the perfect crystals' ballistic conductances, the specific resistance is 1/G − (1/G₁ + 1/G₂)/2, a formula that takes the arriving electrons' directions to be randomised. 1 fΩ m² is 10⁻¹⁵ Ω m².", "adhesion": "The stack is parted at the weakest rigid cut that was found, which may run through the film, along one of its faces or just inside a lead. The rigid work of separation leaves each half's atoms as they were. The potentials ranked 104 partings, and r²SCAN their best 2. The relaxed work is the same cut's, and is lowered by any energy that the quenched film frees by rearranging, so that cut or another may relax to much less. The whole film is also parted rigidly from each lead, which strips off any of its light atoms that have bonded to that lead, and can leave one with no neighbour. Each half keeps the stack's plane lattice, and for the relaxed work was shaken and relaxed by r²SCAN, with no search for reconstructions. The energies are single points with 24 k-points and 0.15 eV of smearing, extrapolated to none, each with a search for lower electronic states, which tries other magnetic orders in r²SCAN only. PBEsol and RPBE use r²SCAN's structures, scaled evenly to their own mean volume of the two leads."}, "checks_and_errors": {"resistance": "This method missed its lab check. On sharp joins of 27 pairs of elemental metals, the main method differed from the resistances measured in cold, mostly sputtered multilayers by a factor of 1.8 on average, with 16 too high, and several off by over threefold. A magnet counted by a quarter of the sum of its two spins' resistances. Without the 4 pairs that mix most in those samples the mean factor was 1.6. Where two pairs' measurements differ by over 75%, it ordered them rightly 83% of the time. Through a layer of h-BN it was many orders of magnitude under the one measurement, whose transferred sheet may not have been in clean contact. We found no usable measurement for a conducting liner, a residue or a compound's join. As a second code, SIESTA with TBtrans repeated 88 of our smaller junctions in PBEsol, on the same structures and by the same formula. Of those, 53 had a liner or residue, and 81 were drawn at random. It gave no result on 2 more. It hadn't finished 2 more. Our DFT code's whole resistance differed from SIESTA's by a median 1.9%, and by at most 17%.", "adhesion": "Works of adhesion missed our lab check, on 12 similar pairs, nearly all with Cu. Clean cells at 0 K differed from the measurements, most of which were made hot, by 99% of their size on average (10 too high).", "our_tests_of_these_stacks": "In 12 stacks without a quenched film, longer leads with refined k-points moved the resistance by under 4%, but by 9% through graphene, and in eight denser k-points moved the work by under 1%. The other samples show how much the arrangement matters. No wider repeat or slower quench was tried.", "limits": "Each sample is one small periodic patch, whose atoms are at rest. Semilocal functionals can make an oxide or a nitride conduct too well."}, "layers_in_r²SCAN": {"lower Rh": {"crystal": "fcc", "surface_cells": 12, "principal_strains_in_the_plane_percent": [0.0, 0.0], "strain_along_the_normal_percent": 0.0}, "W2C": {"atoms": {"W": 40, "C": 20}, "atoms_per_nm2": 79.9, "range_of_their_heights_A": 8.61}, "upper Rh": {"crystal": "fcc", "surface_cells": 12, "principal_strains_in_the_plane_percent": [0.0, 0.0], "strain_along_the_normal_percent": 0.0, "least_angle_between_its_closest_rows_and_those_of_the_crystal_below_deg": 0, "orientation": "the lower lead's"}}, "resistance": {"by_method": {"r²SCAN": {"specific_resistance_fOhm_m2": 2.47, "conductance_per_fOhm_m2": 0.3419, "perfect_crystal's_ballistic_conductance_per_fOhm_m2": 2.22, "percent_of_channels_reflected": 84.6, "change_in_the_resistance_on_every_other_k_point_percent": 0.3}, "PBEsol": {"specific_resistance_fOhm_m2": 2.37, "conductance_per_fOhm_m2": 0.3535, "perfect_crystal's_ballistic_conductance_per_fOhm_m2": 2.2, "percent_of_channels_reflected": 83.9, "change_in_the_resistance_on_every_other_k_point_percent": 1.0}, "LAK": {"specific_resistance_fOhm_m2": 2.59, "conductance_per_fOhm_m2": 0.3299, "perfect_crystal's_ballistic_conductance_per_fOhm_m2": 2.25, "percent_of_channels_reflected": 85.3, "change_in_the_resistance_on_every_other_k_point_percent": -1.1}}, "range_across_methods_as_percent_of_their_mean": 8.5, "what_it_adds_to_a_via_of_10_by_10_nm_in_r²SCAN_ohm": 24.7}, "adhesion": {"the weakest cut": {"rigid_work_of_separation_J_m2": {"r²SCAN": 3.69, "PBEsol": 4.11, "RPBE": 2.94}, "relaxed_work_of_separation_J_m2": {"r²SCAN": 3.13, "PBEsol": 3.57, "RPBE": 2.41}, "where": "The cut leaves the film whole, and tears 12 Rh from the lower lead (whose planes have 12).", "work_functions_of_the_relaxed_faces_in_r²SCAN_eV": {"lower half": 5.12, "upper half": 4.69}}, "lower Rh | W2C": {"rigid_work_of_parting_the_whole_film_from_that_lead_J_m2": {"r²SCAN": 5.5, "PBEsol": 5.77, "RPBE": 4.75}}, "W2C | upper Rh": {"rigid_work_of_parting_the_whole_film_from_that_lead_J_m2": {"r²SCAN": 5.3, "PBEsol": 5.62, "RPBE": 4.55}}}, "other_samples": [{"upper_lead's_orientation": "turned by 180° about the normal from the given form's", "r²SCAN_energy_over_the_given_form_J_m2": 0.019, "r²SCAN_specific_resistance_fOhm_m2": 2.73, "r²SCAN_rigid_work_of_separation_J_m2": 3.69, "r²SCAN_relaxed_work_of_separation_J_m2": 3.57, "notes": ["The film is disordered, apart from any layering.", "The cut leaves the film whole, and tears 12 Rh from the lower lead (whose planes have 12).", "As the halves relaxed, none of the film's 60 atoms moved by over 0.5 Å, and the furthest went 0.2 Å."]}, {"r²SCAN_energy_over_the_given_form_J_m2": 0.351, "r²SCAN_specific_resistance_fOhm_m2": 2.54, "r²SCAN_rigid_work_of_separation_J_m2": 3.73, "r²SCAN_relaxed_work_of_separation_J_m2": 3.59, "notes": ["The film is disordered, apart from any layering.", "The cut leaves the film whole, and tears 12 Rh from the lower lead (whose planes have 12).", "As the halves relaxed, none of the film's 60 atoms moved by over 0.5 Å, and the furthest went 0.1 Å."]}], "with_copper_for_comparison": {"Cu(111) | about 10 Å of melt-quenched W2C | Cu(111)": {"specific_resistance_fOhm_m2": {"r²SCAN": 2.31, "PBEsol": 2.24, "LAK": 2.4}, "rigid_work_of_separation_J_m2": {"r²SCAN": 3.12, "PBEsol": 3.26, "RPBE": 2.25}, "notes": ["The cut leaves the film whole, and tears 14 Cu from the upper lead (whose planes have 14)."]}}, "bonds_and_charges_in_r²SCAN": {"W2C": {"its_atoms": {"W": {"atoms": 40, "mean_bader_charge_e": 0.89, "mean_hirshfeld_moment_muB": 0.0}, "C": {"atoms": 20, "mean_bader_charge_e": -1.52, "mean_hirshfeld_moment_muB": 0.0}}, "their_neighbours": {"C-C": {"shortest_A": 2.66}, "C-Rh": {"shortest_A": 2.01, "within_2.62_A": {"for_each_atom": 0.2, "mean_A": 2.14}}, "C-W": {"shortest_A": 2.0, "within_2.65_A": {"for_each_atom": 5.5, "mean_A": 2.18}}, "W-C": {"shortest_A": 2.0, "within_2.65_A": {"for_each_atom": 2.8, "mean_A": 2.18}}, "W-Rh": {"shortest_A": 2.41, "within_3.44_A": {"for_each_atom": 1.4, "mean_A": 2.79}}, "W-W": {"shortest_A": 2.56, "within_3.48_A": {"for_each_atom": 9.2, "mean_A": 2.96}}}, "the_leads'_atoms_that_it_touches_beyond_that_range": {"Rh": {"atoms": 24, "mean_bader_charge_e": -0.21, "mean_hirshfeld_moment_muB": -0.01}}}, "the leads' deeper relaxed planes": {"lower Rh": {"Rh": {"atoms": 24, "mean_bader_charge_e": -0.01, "mean_hirshfeld_moment_muB": -0.07}}, "upper Rh": {"Rh": {"atoms": 24, "mean_bader_charge_e": 0.0, "mean_hirshfeld_moment_muB": -0.07}}}, "net_bader_charge_e_per_nm2": {"lower Rh": -4.1, "W2C": 7.0, "upper Rh": -2.9}}, "notes": ["The film is disordered, apart from any layering: in its most ordered slice of 16 heavy atoms, the strongest Bragg peak off the normal has 0.76 of a lattice's amplitude, against 0.70 for random places.", "Of its 20 C atoms, the lower lead bonds to 1 and the upper to 3.", "As the halves relaxed, 13 of the film's 60 atoms moved by over 0.5 Å, and the furthest went 1.0 Å.", "r²SCAN found moments of up to 0.4 μB in the stack, 0.6 μB in the lower half, 0.4 μB in the upper half, 0.6 μB in the rigid lower half and 0.4 μB in the rigid upper half, counting the slab's far faces. The other methods' single points lost them, so those moments may be an artefact of r²SCAN."], "structure": {"about": "The relaxed slab. Its first 24 atoms and its next 24 are perfect crystal, which the lower and the upper lead continue.", "cell_A": [[9.3096, 0.0, 0.0], [-4.6548, 8.0623, 0.0], [0.0, 0.0, 44.0]], "atoms_A": [["Rh", -3.103, 5.375, 8.694], ["Rh", 1.552, 0.0, 8.694], ["Rh", 1.552, 2.687, 8.694], ["Rh", 1.552, 5.375, 8.694], ["Rh", 6.206, 0.0, 8.694], ["Rh", 6.206, 2.687, 8.694], ["Rh", -0.776, 4.031, 8.694], ["Rh", -0.776, 6.719, 8.694], ["Rh", 3.879, 1.344, 8.694], ["Rh", 3.879, 4.031, 8.694], ["Rh", 3.879, 6.719, 8.694], ["Rh", -0.776, 1.344, 8.694], ["Rh", -3.879, 6.719, 6.5], ["Rh", 0.776, 1.344, 6.5], ["Rh", 0.776, 4.031, 6.5], ["Rh", 0.776, 6.719, 6.5], ["Rh", 5.431, 1.344, 6.5], ["Rh", 5.431, 4.031, 6.5], ["Rh", -1.552, 5.375, 6.5], ["Rh", 3.103, 0.0, 6.5], ["Rh", 3.103, 2.687, 6.5], ["Rh", 3.103, 5.375, 6.5], ["Rh", 7.758, 0.0, 6.5], ["Rh", -1.552, 2.687, 6.5], ["Rh", 5.408, 2.531, 34.428], ["Rh", 5.408, 5.218, 34.428], ["Rh", -3.902, 7.906, 34.428], ["Rh", 0.753, 2.531, 34.428], ["Rh", 0.753, 5.218, 34.428], ["Rh", 0.753, 7.906, 34.428], ["Rh", 7.735, 1.187, 34.428], ["Rh", -1.574, 3.875, 34.428], ["Rh", -1.574, 6.562, 34.428], ["Rh", 3.08, 1.187, 34.428], ["Rh", 3.08, 3.875, 34.428], ["Rh", 3.08, 6.562, 34.428], ["Rh", 6.184, 1.187, 36.623], ["Rh", 6.184, 3.875, 36.623], ["Rh", -3.126, 6.562, 36.623], ["Rh", 1.529, 1.187, 36.623], ["Rh", 1.529, 3.875, 36.623], ["Rh", 1.529, 6.562, 36.623], ["Rh", 3.856, 7.906, 36.623], ["Rh", -0.799, 2.531, 36.623], ["Rh", -0.799, 5.218, 36.623], ["Rh", -0.799, 7.906, 36.623], ["Rh", 3.856, 2.531, 36.623], ["Rh", 3.856, 5.218, 36.623], ["Rh", 8.507, 1.367, 15.441], ["Rh", -0.748, 3.982, 15.304], ["Rh", -0.744, 6.761, 15.216], ["Rh", 3.828, 1.323, 15.428], ["Rh", 3.843, 4.035, 15.523], ["Rh", 3.862, 6.66, 15.413], ["Rh", 1.446, 0.025, 15.163], ["Rh", 1.581, 2.674, 15.316], ["Rh", 1.485, 5.388, 15.295], ["Rh", 1.589, 8.043, 15.158], ["Rh", 6.176, 2.657, 15.321], ["Rh", -3.071, 5.399, 15.295], ["Rh", 7.722, 2.676, 13.073], ["Rh", -1.531, 5.372, 13.051], ["Rh", 3.083, 0.018, 13.029], ["Rh", 3.134, 2.687, 13.077], ["Rh", 3.093, 5.367, 13.076], ["Rh", 7.802, 0.002, 13.046], ["Rh", 0.764, 1.394, 13.042], ["Rh", 0.791, 4.023, 13.06], ["Rh", 0.79, 6.723, 13.01], ["Rh", 5.419, 1.337, 13.046], ["Rh", 5.424, 4.035, 13.117], ["Rh", 5.423, 6.691, 13.063], ["Rh", -2.33, 4.033, 10.865], ["Rh", -2.329, 6.712, 10.856], ["Rh", 2.324, 1.352, 10.858], ["Rh", 2.333, 4.029, 10.864], ["Rh", 2.339, 6.719, 10.852], ["Rh", 6.982, 1.343, 10.86], ["Rh", -0.011, 2.691, 10.863], ["Rh", 0.005, 5.371, 10.853], ["Rh", 4.649, 0.001, 10.847], ["Rh", 4.662, 2.692, 10.868], ["Rh", 4.658, 5.368, 10.872], ["Rh", 0.012, -0.005, 10.859], ["Rh", 3.07, 6.526, 27.786], ["Rh", 7.745, 1.261, 27.761], ["Rh", -1.562, 3.914, 27.953], ["Rh", -1.566, 6.587, 27.789], ["Rh", 3.043, 1.172, 27.673], ["Rh", 3.129, 3.908, 27.641], ["Rh", 5.396, 5.273, 27.914], ["Rh", -3.911, 7.914, 27.83], ["Rh", 0.79, 2.55, 27.852], ["Rh", 0.742, 5.192, 27.703], ["Rh", 0.788, 7.925, 27.628], ["Rh", 5.376, 2.457, 28.007], ["Rh", 3.861, 5.201, 30.09], ["Rh", 3.841, 7.9, 30.032], ["Rh", -0.802, 2.53, 30.095], ["Rh", -0.782, 5.237, 30.063], ["Rh", -0.796, 7.903, 30.02], ["Rh", 3.826, 2.535, 30.072], ["Rh", 6.173, 3.887, 30.14], ["Rh", -3.128, 6.566, 30.091], ["Rh", 1.518, 1.178, 30.065], ["Rh", 1.54, 3.867, 30.048], ["Rh", 1.541, 6.555, 30.005], ["Rh", 6.2, 1.175, 30.081], ["Rh", 4.623, 3.869, 32.285], ["Rh", 4.627, 6.569, 32.272], ["Rh", -0.028, 1.182, 32.254], ["Rh", -0.016, 3.876, 32.274], ["Rh", -0.011, 6.565, 32.246], ["Rh", 4.626, 1.178, 32.243], ["Rh", 6.956, 2.53, 32.28], ["Rh", -2.338, 5.229, 32.27], ["Rh", -2.344, 7.907, 32.263], ["Rh", 2.301, 2.526, 32.264], ["Rh", 2.301, 5.214, 32.246], ["Rh", 2.3, 7.897, 32.255], ["W", 0.713, 7.9, 23.722], ["W", 0.103, 1.036, 24.355], ["C", -0.635, 7.202, 18.562], ["W", 6.97, 1.174, 19.439], ["W", 2.358, 5.367, 17.686], ["W", -2.103, 5.037, 23.931], ["W", -2.044, 5.706, 19.763], ["W", 2.919, 0.2, 20.015], ["W", 4.029, 6.539, 19.889], ["W", 4.655, 1.623, 25.663], ["W", -0.252, 5.446, 17.42], ["W", 4.774, 4.0, 22.652], ["W", -0.588, 5.985, 22.045], ["W", 3.614, 2.711, 17.687], ["W", -0.36, 3.525, 25.654], ["C", 3.858, 6.039, 23.165], ["C", -2.744, 5.172, 21.794], ["W", 7.188, 3.292, 17.566], ["C", 1.794, 0.97, 21.627], ["C", 0.076, 5.024, 24.084], ["W", 4.713, 5.835, 25.04], ["W", 0.487, 3.437, 22.865], ["C", 2.152, 3.524, 18.812], ["C", 1.201, 7.22, 21.859], ["W", -2.487, 7.703, 25.411], ["C", 7.773, 1.838, 25.72], ["W", 0.934, 6.842, 19.838], ["C", 4.918, 1.944, 23.485], ["W", 2.303, 5.366, 21.913], ["W", -0.097, 6.423, 25.654], ["W", 3.244, 7.942, 22.264], ["W", 0.528, 4.125, 19.894], ["W", 5.219, 3.619, 19.769], ["C", 3.861, 4.646, 20.82], ["C", 2.45, 7.333, 18.498], ["W", 2.947, 1.3, 23.272], ["C", 1.379, 0.815, 18.515], ["C", -2.309, 5.344, 17.498], ["W", 2.613, 7.865, 25.625], ["C", 2.556, 3.507, 23.122], ["W", 5.005, 5.359, 17.608], ["W", 6.94, 2.195, 23.758], ["W", 5.346, 0.259, 17.376], ["C", 5.49, 2.08, 18.354], ["C", -0.697, 1.803, 22.45], ["W", 2.142, 2.535, 25.567], ["W", -2.296, 7.452, 17.34], ["W", 2.206, 5.031, 24.741], ["C", -0.911, 2.692, 19.352], ["C", 4.804, 7.66, 25.931], ["W", 4.236, 8.031, 17.582], ["W", 0.562, 2.597, 17.571], ["C", -1.385, 7.206, 23.659], ["W", 6.129, 3.781, 25.951], ["W", 0.3, 1.193, 20.292], ["C", 3.879, 3.846, 25.692], ["W", 5.193, 1.217, 21.4], ["W", -1.905, 3.336, 21.31], ["W", 2.719, 2.814, 20.901], ["W", -3.354, 7.125, 22.287]]}, "run_times": ["r²SCAN relaxation of a bulk crystal, in our DFT code (1 atoms): 4 s on 8 vCPUs (AMD EPYC).", "r²SCAN relaxation of the bulk crystals on their common plane lattice, in our DFT code (1 atoms): 6 s on 16 vCPUs (Intel Xeon).", "melting and quenching of the film with the learned potentials PET-MAD-XS and PET-MAD (180 atoms): 1,215 s on 16 vCPUs (Intel Xeon).", "r²SCAN relaxation of the stack, in our DFT code, 3 runs (180 atoms): 1,103 to 3,485 s each on 32 vCPUs (AMD EPYC, Intel Xeon).", "r²SCAN single point, in our DFT code, 13 runs (120 to 180 atoms): 127 to 255 s each on one H100.", "search for the weakest rigid cut with the learned potentials PET-MAD-XS and PET-MAD, 3 runs (180 atoms): 153 to 238 s each on 16 vCPUs (AMD EPYC).", "r²SCAN single point, in our DFT code, 14 runs (48 to 60 atoms): 1,281 to 4,984 s each on 16 vCPUs (AMD EPYC, AMD EPYC 9R45, Intel Xeon, Intel Xeon 6975P-C).", "r²SCAN relaxation of one of the parted halves, in our DFT code, 6 runs (48 atoms): 60 to 337 s each on 16 vCPUs (AMD EPYC, AMD EPYC 9755, Intel Xeon 6975P-C).", "PBEsol relaxation of a bulk crystal, in our DFT code (1 atoms): 9 s on 8 vCPUs (AMD EPYC).", "PBEsol single point, in our DFT code, 4 runs (48 to 60 atoms): 226 to 1,044 s each on 16 vCPUs (AMD EPYC, AMD EPYC 9R45).", "RPBE relaxation of a bulk crystal, in our DFT code (1 atoms): 6 s on 8 vCPUs (AMD EPYC).", "RPBE single point, in our DFT code, 4 runs (48 to 60 atoms): 258 to 787 s each on 16 vCPUs (AMD EPYC, AMD EPYC 9755, Intel Xeon 6975P-C).", "r²SCAN relaxation of one of the parted halves, in our DFT code, 3 runs (132 atoms): 29 to 63 s each on one H100.", "r²SCAN single point, in our DFT code (132 atoms): 4,905 s on 32 vCPUs (Intel Xeon).", "PBEsol single point, in our DFT code, 4 runs (120 to 180 atoms): 31 to 43 s each on one H100.", "RPBE single point, in our DFT code, 4 runs (120 to 180 atoms): 33 to 48 s each on one H100.", "PBEsol single point, in our DFT code (132 atoms): 1,051 s on 32 vCPUs (AMD EPYC).", "RPBE single point, in our DFT code (132 atoms): 604 s on 32 vCPUs (AMD EPYC).", "r²SCAN transmission in our DFT code, 3 runs (300 atoms): 169 to 185 s each on one H100.", "PBEsol transmission in our DFT code (300 atoms): 152 s on one H100.", "LAK transmission in our DFT code (300 atoms): 214 s on one H100."]}